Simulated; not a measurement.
{"material": "amorphous In₁₄Ge₁₁Te₇₅", "nominal_atomic_percent": {"Ge": 11.0, "In": 14.0, "Te": 75.0}, "how_its_cells_were_made": "A learned potential (a NEP) cooled 6 melts of about 100 atoms (starting temperature 1200 K) at 0.7 K/ps, under 0.3 GPa, and another, PET-MAD, annealed them. VASP, in r²SCAN+rVV10 without spin, then relaxed each glass's atoms and volume at 0 K. The melts were cooled under a load, which was chosen to bring six trial glasses near their measured densities. So fast a quench leaves more disorder than a real glass has, and the composition may really crystallise or unmix.", "cells": 6, "density": {"method": "The volume that VASP's r²SCAN+rVV10 gave after the learned potential's quench.", "known_error": "It was about 4% under the measured density in 32 chalcogenide glasses and films.", "g_per_cm3": 5.64}, "thermal_conductivity": {"method": "Calculated by the harmonic theory of Allen and Feldman, in r²SCAN+rVV10 without spin, by our plane-wave PAW DFT code. That relaxed each cell's atoms again at its volume, to 0.003 eV/Å, and found its force constants by perturbation theory, at 300 eV and Γ. They were interpolated to 4×4×4 wavevectors. The long-ranged forces of the Born charges are left out in every cell, and the levels there are smeared by 0.05 eV. A mode's diffusivity sums its couplings to the others by the heat flux, and we gave that sum's delta function a Gaussian's standard deviation of 0.26 to 0.28 meV, which is four spacings of the lower half of the modes. The modes have Bose–Einstein statistics, and the structure is frozen at every temperature. Anharmonicity, the long free paths of sound waves, any electrons' heat and a film's interfaces are left out.", "known_error": "It usually reads low, and it failed its check on changes. For about 35 chalcogenide glasses and films at room temperature, it gave a median of about 0.75 of the measured value, and 0.6 to 1.15 for eight in ten. Most bulk selenides read about 0.7, as did Ge₂Sb₂Te₅, the best-measured film, while one laboratory's films and two Te-rich glasses mostly read high. It followed the changes among bulk Ge–Ga–Se glasses, but among like tellurides it did worse than assuming none. Other temperatures are unchecked, and many such glasses soften or crystallise below 600 K.", "numerical_tests": "In tests on about ten chalcogenide cells, another k-point moved the value at 300 K by up to 4%, and the recommended 500 eV by about 1% at most. Leaving out the Born charges' forces lowered it by 2 to 6%. VASP's force constants, with our own sum, gave 7% more in one cell. Twice the atoms moved GeSe₂'s by −1 ± 3%.", "at_300_k_w_per_m_k": 0.129, "its_standard_error_over_the_cells": 0.002, "by_cell_at_300_k_w_per_m_k": {"1": 0.125, "2": 0.129, "3": 0.137, "4": 0.125, "5": 0.122, "6": 0.133}, "thermal_diffusivity_at_300_k_mm2_per_s": 0.112, "by_temperature_w_per_m_k": {"100 K": 0.122, "150 K": 0.126, "200 K": 0.128, "250 K": 0.128, "300 K": 0.129, "400 K": 0.129, "500 K": 0.129, "600 K": 0.129}, "notes_on_the_results": {"cautions": ["Cell 2: Its response to a field was very uneven, or off by over 10% by the program's estimate, so it was run again without the field."]}}, "minimum_thermal_conductivity": {"method": "Cahill and Pohl's formula, for comparison, with the speeds of sound from Voigt's averages of VASP's r²SCAN+rVV10 elastic constants. For those a learned potential proposed how the ions follow a strain.", "known_error": "It reads high. For about 35 chalcogenides, the value at 300 K was a median 1.3 times the measured one, and 1.1 to 2.1 for eight in ten. Such cells' Young's moduli average about 14% under the measured ones, so the speeds are probably a little low.", "longitudinal_and_transverse_speeds_km_per_s": [2.28, 1.23], "at_300_k_w_per_m_k": 0.24, "at_high_temperature_w_per_m_k": 0.25}, "thermodynamics": {"method": "Our harmonic sums over the same r²SCAN+rVV10 modes of our DFT code, at constant volume.", "known_error": "They weren't checked against measurements. They leave out anharmonicity, expansion, the glass transition and the configurational entropy.", "heat_capacity_j_per_g_k": {"100 K": 0.172, "150 K": 0.19, "200 K": 0.197, "250 K": 0.201, "300 K": 0.203, "400 K": 0.205, "500 K": 0.206, "600 K": 0.207}, "vibrational_entropy_at_300_k_j_per_k_and_mole_of_atoms": 49.2, "zero_point_energy_mev_per_atom": 18.3}, "vibrations": {"method": "Our sums over the same harmonic r²SCAN+rVV10 modes and Allen–Feldman diffusivities of our DFT code, with the cells pooled. A participation ratio is 1 where all atoms share a mode's energy equally.", "known_error": "They weren't checked against measurements. In four cells of various glasses, VASP's wavenumbers agreed within about 5 cm⁻¹ (root mean square). So small a cell describes the lowest band poorly, and overstates a localised mode's participation ratio.", "columns": ["per cent of the modes", "their mean diffusivity in mm²/s", "per cent of the conductivity at 300 K", "their mean participation ratio at Γ"], "by_wavenumber_per_cm": {"0 to 20": [3.4, 0.453, 14.0, 0.4], "20 to 40": [12.9, 0.255, 30.1, 0.49], "40 to 60": [17.1, 0.174, 27.1, 0.5], "60 to 80": [15.1, 0.117, 15.9, 0.43], "80 to 100": [8.7, 0.058, 4.5, 0.27], "100 to 120": [7.8, 0.036, 2.5, 0.19], "120 to 140": [8.1, 0.031, 2.3, 0.19], "140 to 160": [8.8, 0.026, 2.0, 0.16], "160 to 180": [8.1, 0.017, 1.2, 0.12], "180 to 200": [3.3, 0.004, 0.1, 0.05], "200 to 220": [3.0, 0.004, 0.1, 0.03], "220 to 240": [3.0, 0.004, 0.1, 0.03], "240 to 260": [0.4, 0.0, 0.0, 0.02], "260 to 280": [0.1, 0.0, 0.0, 0.02]}}, "run_times": ["r²SCAN+rVV10 relaxation, perturbation theory and Allen–Feldman sums in our DFT code, 6 runs (100 atoms): 2,117 to 3,369 s each on 16 vCPUs (AMD EPYC).", "r²SCAN+rVV10 relaxation, perturbation theory with a field and Allen–Feldman sums in our DFT code (100 atoms): 3,446 s on 16 vCPUs (AMD EPYC)."]}